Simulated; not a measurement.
{"formula": "RbGeBr2Cl", "space_group": "P4/mmm", "property": "relaxed structure and formation energy", "method": {"name": "r²SCAN+rVV10", "program": "dft"}, "notes": ["A learned potential took the relaxation's first steps, and DFT finished it. No distortion of lower symmetry was looked for, except any that an order of spins or orbitals brings, so the crystal may be unstable against one.", "The hull is built from a list of measured and predicted phases of these elements, in the same method. Most of those were relaxed by a learned potential and then loosely by DFT, which in a few left the potential's cell as it was.", "The formation energy is relative to bcc Rb, diamond Ge, solid Br₂ and Cl₂ molecules.", "Our list of phases has no other structure of this formula, so none was compared."], "caution": "Some of these results are doubtful; see the notes after them.", "structure": {"cell": {"a": 5.464, "c": 5.173}, "sites": [["Rb", "1a", 0, 0, 0], ["Ge", "1d", 0.5, 0.5, 0.5], ["Br", "2e", 0, 0.5, 0.5], ["Cl", "1c", 0.5, 0.5, 0]], "relaxed_in": "r²SCAN+rVV10", "before_relaxation": {"source": "a calculated one from the Alexandria database", "space_group": "P4/mmm", "cell": {"a": 5.581, "c": 5.271}, "sites": [["Rb", "1a", 0, 0, 0], ["Ge", "1d", 0.5, 0.5, 0.5], ["Br", "2e", 0, 0.5, 0.5], ["Cl", "1c", 0.5, 0.5, 0]]}}, "values": {"formation_energy_eV_per_atom": -1.28, "energy_above_hull_meV_per_atom": 38, "cohesive_energy_eV_per_atom": 3.11, "band_gap_eV": 0.4, "gap_is_direct": true, "least_direct_gap_eV": 0.4, "density_g_per_cm3": 3.8, "volume_Å3_per_atom": 30.89, "magnetic_order": "none", "dimensions_of_bonding": 3, "is_polar": false, "nearest_neighbours_Å": {"Ge–Cl": 2.59, "Ge–Br": 2.73, "Rb–Br": 3.76}, "neighbours": {"Rb": "8 Br at 3.76 Å and 4 Cl at 3.86 Å [RbBr₈Cl₄ cuboctahedron]", "Ge": "2 Cl at 2.59 Å and 4 Br at 2.73 Å [GeCl₂Br₄ octahedron]", "Br": "2 Ge at 2.73 Å (180° apart) and 4 Rb at 3.76 Å", "Cl": "2 Ge at 2.59 Å (180° apart) and 4 Rb at 3.86 Å"}, "lowest_mixture_of_other_formulas": [{"formula": "RbGeBrCl2", "space_group": "P2_1/m", "share_of_atoms": 0.5, "formation_energy_eV_per_atom": -1.446, "structure_is_from": "our own calculations"}, {"formula": "RbGeBr3", "space_group": "P2_12_12_1", "share_of_atoms": 0.5, "formation_energy_eV_per_atom": -1.19, "structure_is_by_analogy": true}], "energy_above_that_mixture_meV_per_atom": 38}, "notes_on_the_results": {"notes": ["With a gap as narrow as this crystal's, r²SCAN+rVV10 can put the wrong valley lowest, as it does in Ge.", "Through its 4 Br and 2 Cl, Ge shares corners with 6 Ge (Ge–Cl/Br–Ge 180°). That count leaves out Rb.", "The RbGeBr₃ in the mixture lies 4 meV per atom below a measured form, which is in space group Pna2_1 (COD 1541040).", "No moments survive from a start with parallel spins.", "The band gap is direct, at A.", "In r²SCAN+rVV10, a gap as narrow as this crystal's is often half the real one, or less."], "on_the_method": {"known_error": "On compounds with a large volume per atom in our tests, it missed measured formation enthalpies by 0.06 eV per atom and volumes by 1.7% on average. Its competing phases and elements may have used any of our builds. Put on one zero, their energies agreed within 0.13 meV per atom in nine of ten, but about one magnetic run in fifty ended in another state."}}, "run_times": {"relaxation_and_ground_state": ["The learned potential PET-MAD, first guess at the structure, which DFT may not use (5 atoms): 9 s on 4 vCPUs (AMD EPYC).", "r²SCAN+rVV10 single point, 2 runs (5 atoms): 6 s (250 k-points) and 8 s (48 k-points, spin-polarised) on 4 vCPUs (AMD EPYC).", "r²SCAN+rVV10 relaxation, 2 runs (5 atoms): 5 s (48 k-points, 4 steps) and 11 s (250 k-points, 5 steps) on 4 vCPUs.", "r²SCAN+rVV10 single point with band energies, 3 runs (5 atoms, 128 k-points): from 6 s (bands at 3 k-points) to 8 s (bands at 98 k-points) on 4 vCPUs, summing to 21 s.", "Together these used 4.0 vCPU-minutes."]}}